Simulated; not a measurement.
{"step": "Al(CH3)I2* → AlI2* + CH3*", "face": "η₂-CuAl(001)", "about": "Part of a network of reactions for the thermal atomic layer deposition of CuAl on itself. The slab was cut from the crystal at rev-vdW-DF2's lattice (a = 12.064, b = 4.085, c = 6.914 Å), and is 11.3 Å thick, with its lowest 70% of atoms held and Al and Cu outermost. That cell is monoclinic, with β = 124.9°. In rev-vdW-DF2 it had the lowest surface energy of 43 endings of 6 low-index faces that aren't polar, each in its smallest cell, at chemical potentials midway between those of the film's equilibria with its two neighbouring solids. In rev-vdW-DF2's tests of this slab with Cl, CO and an adatom, a finer k-mesh than the energies' moved an energy of adsorption by up to 0.02 eV (1.6%), a wider cell (where the site was the same) by 0.01 eV (1.1%), and more held layers by 0.05 eV (3.6%), where the percentages are of those energies' mean size. The film is taken to be this form of the crystal, though it may grow in another, or be amorphous.", "method": "Plane-wave PAW DFT in our DFT code. rev-vdW-DF2 made the structures and vibrations, from starts that learned potentials proposed, and r²SCAN+rVV10, optB88-vdW and RPBE are single points on those structures. optB88-vdW is close kin to rev-vdW-DF2, so their agreement shows little, and RPBE has no dispersion, so it binds large fragments too weakly. A star marks what is adsorbed. Each fragment is alone in its cell on a clean face, where a film that grows is crowded and rough. Energies are electronic, with no zero-point energy unless they say so. The slab is Al60Cu55, with its lowest 80 atoms held, in a cell of 1.23 nm² by 27.5 Å, with a dipole correction. Its k-mesh is 2×2 shifted for structures and 3×3 shifted for energies, which are extrapolated from a Gaussian smearing of 0.2 eV. Each energy had a search for lower electronic states. rev-vdW-DF2's also tested for a magnet, and the other methods have spin only where it found one. Wavenumbers are with the slab held still, so by the reduced mass the stretch of a bond to one of its atoms is too low, by up to about half where that atom is much the lighter. Reactants and products are each at their lowest found, and apart, from runs that aren't among those timed here. Free molecules and solids were relaxed in rev-vdW-DF2 too, in cells and meshes of their own, and each method has one cutoff for them and the slab. Atoms count as bonded within 1.22 times the sum of their covalent radii plus 0.1 Å, and hollows of different stacking aren't told apart.", "search": "The learned potential PET-MAD began 18 scans and 40 guesses with the bonds half made, and refined the lowest, which it also tried at 24 other places. Another learned potential climbed from 32 copies of the lowest tops. DFT tried 4 of the lowest paths, and a lower one may exist. Moves between sites and conformers are taken to be faster than the step. One calculator jumped between all these structures, which is the likely cause of any warning on its trajectory's energy.", "known_errors": ["Against 15 barriers of small molecules on Ru, Rh, Ir and NiAl, derived from measurements (three are those of functionals that match molecular beams, one of them RPBE), the mean absolute error was 0.41 eV (46% of the mean size) in rev-vdW-DF2, 0.50 (55%) in r²SCAN+rVV10, 0.35 (39%) in optB88-vdW and 0.16 (18%) in RPBE. On average rev-vdW-DF2 put the 7 from the gas 0.56 eV (77%) too low, the 5 splittings on the surface 0.29 eV (31%) too low and the 3 recombinations 0.28 eV (22%) too high. In rev-vdW-DF2, 29 differences between them of over 0.2 eV (0.87 on average) were 58% off, and 86% had the right sign. So rev-vdW-DF2 missed our pass mark (0.2 eV and 25%, with differences under 50% off and 85% right in sign). RPBE met it. Trends between faces are barely tested. No measured case had a halogen, a precursor or a large ligand, or was on Mo or a silicide.", "In all 26 whole reactions that were checked against tabulated enthalpies (of metal halides, carbonyls and RuO₄), all four methods put the way from the gaseous precursor to the film too far uphill, by a mean 1.6 to 1.9 eV a molecule (47% to 57% of the mean size). Their spread doesn't show this error, and how it's shared among the steps is unknown.", "A random 162 steps were searched again on PET-MAD alone, about three times as hard and from another seed. In rev-vdW-DF2 its top was over 0.1 eV lower (about 14% of a typical barrier) in 24, and that much higher in 11. Only 10 of the lower ones were converged saddles that lead to the products, and those were at most 0.5 eV lower.", "As a test of the program alone, VASP made r²SCAN+rVV10 single points on the same structures for 1099 steps of smaller fragments without spin. Its barriers differed from our DFT code's by a mean 0.004 eV (0.6% of their mean size), and by at most 0.03."], "outcome": "The top is a saddle that was converged on DFT's forces, with a negative curvature along its mode. DFT relaxations from its two sides gave the structures before and after it. Those could stop at 0.05 eV/Å, so either may be a shelf and no true minimum.", "top_above_the_reactants_eV": {"rev-vdW-DF2": 0.61, "r²SCAN+rVV10": 0.62, "optB88-vdW": 0.61, "RPBE": 0.57, "range": "0.05 eV, 8% of their mean size (0.01 eV without RPBE)"}, "top_above_the_free_molecule_eV": {"rev-vdW-DF2": -1.67, "r²SCAN+rVV10": -1.76, "optB88-vdW": -1.76, "RPBE": -0.72, "range": "1.04 eV, 70% of their mean size (0.09 eV without RPBE)", "signs": "agree"}, "reaction_energy_eV": {"rev-vdW-DF2": 0.18, "r²SCAN+rVV10": 0.24, "optB88-vdW": 0.18, "RPBE": 0.21, "range": "0.06 eV, 30% of their mean size (0.06 eV without RPBE)", "signs": "agree"}, "rates": {"about": "By transition-state theory, at kT/h over the highest in free energy of the top and the two sides, with no tunnelling, diffusion or count of equivalent paths. Where two fragments meet, a constant is per site, and is to be multiplied by both coverages. The adsorbate's atoms vibrate harmonically on a rigid slab, with imaginary modes and those under 50 cm⁻¹ raised to that, which understates the entropy of what is loosely bound.", "°C": [200, 300, 400], "forward": {"rev-vdW-DF2_zero_point_change_to_the_top_eV": -0.02, "rev-vdW-DF2_prefactor_over_the_top_at_300_°C_per_s": "2.3e+12", "log10_rate_constant_per_s": {"rev-vdW-DF2": [6.1, 7.2, 8.0], "r²SCAN+rVV10": [5.9, 7.0, 7.8], "optB88-vdW": [6.1, 7.2, 8.0], "RPBE": [6.5, 7.5, 8.3], "range": [0.6, 0.5, 0.5], "range_without_RPBE": [0.2, 0.2, 0.2]}}, "backward": {"rev-vdW-DF2_zero_point_change_to_the_top_eV": -0.01, "rev-vdW-DF2_prefactor_over_the_top_at_300_°C_per_s": "1.7e+12", "log10_rate_constant_per_s": {"rev-vdW-DF2": [7.7, 8.5, 9.1], "r²SCAN+rVV10": [8.2, 8.9, 9.4], "optB88-vdW": [7.8, 8.6, 9.1], "RPBE": [8.5, 9.2, 9.6], "range": [0.8, 0.7, 0.5], "range_without_RPBE": [0.5, 0.4, 0.3]}}, "from_the_gas": {"about": "Of an ideal gas that is trapped at every collision, and then either leaves or takes this step, on 15 sites a nm².", "collisions_per_site_and_s_at_10_Pa": [4700.0, 4300.0, 3900.0], "log10_chance_per_collision": {"rev-vdW-DF2": [0.0, 0.0, 0.0], "r²SCAN+rVV10": [0.0, 0.0, 0.0], "optB88-vdW": [0.0, 0.0, 0.0], "RPBE": [0.0, -0.1, -0.3], "range": [0.0, 0.1, 0.3], "range_without_RPBE": [0.0, 0.0, 0.0]}}}, "in_rev-vdW-DF2": {"apart": {"Al(CH3)I2*": "Al to 1 Cu; I to 1 Al (×2)", "AlI2*": "Al to 3 Al and 2 Cu; I to 1 Al (×2)", "CH3*": "C to 1 Al"}, "along_the_path": {"before": {"eV_against_the_top_on_the_structures_mesh": -0.11, "parting_Al1–C2_Å": 2.15, "bonded": "Al to 1 Al and 1 Cu; C to 1 Al; I to 1 Al"}, "top": {"eV_against_the_top_on_the_structures_mesh": 0.0, "parting_Al1–C2_Å": 2.87, "bonded": "Al to 2 Al and 1 Cu; C to 1 Al; I to 1 Al"}, "after": {"eV_against_the_top_on_the_structures_mesh": -0.01, "parting_Al1–C2_Å": 3.36, "bonded": "Al to 1 Al and 1 Cu; C to 1 Al; I to 1 Al"}}, "at_the_top": {"bonds_to_the_slab_Å": {"Al1–Cu(s)": [2.3], "Al1–Al(s)": [2.99, 3.14], "C2–Al(s)": [2.03], "I6–Al(s)": [2.84]}, "own_bonds_Å": {"C2–H3": 1.11, "C2–H4": 1.11, "C2–H5": 1.1, "Al1–I6": 2.7, "Al1–I7": 2.52}, "bader_charge_e": -0.54, "bader_charges_e": {"Al1": 1.64, "C2": -0.74, "H3": 0.01, "H4": -0.01, "H5": -0.0, "I6": -0.72, "I7": -0.7}, "work_function_eV": {"clean": 4.09, "with_it": 4.48}, "d_band_centre_of_the_bonded_atoms_when_clean_eV": -3.45, "largest_move_of_a_slab_atom_Å": 0.37, "wavenumbers_cm-1": "43i 17 22 37 51 69 100 111 142 156 259 382 438 565 633 1171 1372 1399 2893 2944 3000", "structure_Å": "Al1 0.00 0.00 2.16; C2 -0.79 2.76 2.24; H3 -1.43 3.66 2.29; H4 -1.14 2.13 3.08; H5 0.24 3.08 2.46; I6 2.50 0.70 2.90; I7 -1.33 -0.98 4.07; Cu(s) -0.10 -0.23 -0.12; Al(s) 2.40 0.01 0.14; Al(s) -1.07 2.11 0.34"}}, "notes": ["No barrier was sought between the gas and its adsorbed state."], "run_times": ["a search for a fragment's poses with the learned potential PET-MAD (122 atoms): 775 s on 16 vCPUs (AMD EPYC).", "a search for a step's saddles with the learned potential PET-MAD (122 atoms): 2,228 s on 16 vCPUs (AMD EPYC).", "rev-vdW-DF2 search for a saddle and its ends in our DFT code, with the learned potential PET-MAD choosing the steps, 2 runs (122 atoms): 614 to 3,264 s each on 16 vCPUs (AMD EPYC, Intel Xeon).", "rev-vdW-DF2 relaxation of a slab in our DFT code (115 atoms): 109 s on 16 vCPUs (Intel Xeon).", "rev-vdW-DF2 single point on a slab in our DFT code, with a search for lower electronic states, 3 runs (115 to 122 atoms): 61 to 696 s each on 16 vCPUs (AMD EPYC, Intel Xeon).", "r²SCAN+rVV10 single point on a slab in our DFT code, with a search for lower electronic states, 2 runs (115 to 122 atoms): 171 to 336 s each on 16 vCPUs (AMD EPYC, Intel Xeon).", "optB88-vdW single point on a slab in our DFT code, with a search for lower electronic states, 2 runs (115 to 122 atoms): 97 to 266 s each on 16 vCPUs (AMD EPYC, Intel Xeon).", "RPBE single point on a slab in our DFT code, with a search for lower electronic states, 2 runs (115 to 122 atoms): 43 to 115 s each on 16 vCPUs (AMD EPYC).", "searches for saddles and their ends with a learned potential, and not DFT (122 atoms): 25 s on one shared H100.", "rev-vdW-DF2 force constants of an adsorbate by finite differences in our DFT code, 2 runs (122 atoms): 381 to 495 s each on 16 vCPUs (AMD EPYC, Intel Xeon)."]}